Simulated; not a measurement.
{"formula": "Y(TeO3)F", "space_group": "P2_1/m", "property": "Bader charges", "method": {"name": "r²SCAN, with Bader's analysis of the density", "program": "our DFT code", "known_error": "In our tests on over 100 crystals, our DFT code's and VASP's mean charges of an element differed by 0.01 e in the median, and by about 0.3 e at most, in perchlorates, where our DFT code's match a calculation with all the electrons."}, "notes": ["A Bader charge is not an oxidation state: in a salt it's usually smaller, and in an alloy it also counts how the atoms share the space.", "Our own script averages the atoms' charges, and gives any maximum of the density on a bond between two like atoms of a non-metal or metalloid to those atoms.", "The values leave out spin–orbit coupling.", "The remaining notes are on the crystal's structure and ground state.", "The gap in r²SCAN is typically 20 to 30% too narrow, by our tests."], "structure": {"cell": {"a": 4.41, "b": 7.089, "c": 6.786, "beta": 93.32}, "sites": [["Y", "2e", 0.0398, 0.25, 0.1215], ["Te", "2e", 0.79, 0.25, 0.6444], ["O", "2e", 0.0749, 0.25, 0.4563], ["O", "4f", 0.0482, 0.5681, 0.1777], ["F", "2e", 0.5379, 0.25, 0.126]], "relaxed_in": "r²SCAN", "starting_structure": "a calculated one, made by putting other elements into a structure from the Materials Project or the Crystallography Open Database and relaxing it with the learned potential PET-OMat"}, "values": {"mean_charges_e": {"Y": 2.36, "Te": 2.34, "O": -1.29, "F": -0.83}, "mean_basin_volumes_Å3": {"Y": 12.3, "Te": 24.2, "O": 17.1, "F": 18.2}}, "ground_state": {"method": "r²SCAN", "program": "our DFT code", "energy_above_hull_meV_per_atom": 26, "magnetic_order": "none"}, "run_times": {"this_property": ["Our DFT code, r²SCAN single point with Bader charges (12 atoms, 180 k-points): 20 s on 4 vCPUs (AMD EPYC)."]}}